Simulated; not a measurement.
{"formula": "AuGaO2", "space_group": "P6_3/mmc", "property": "elastic stiffness", "method": {"name": "r²SCAN, from the stresses under strains of about 1% with the atoms relaxed, at 0 K", "program": "dft", "known_error": "In our tests of r²SCAN on semiconductors and insulators without moments, the bulk modulus was typically 6% from the measured one (167 crystals), and the shear modulus 4%, mostly too high (57). The strained cells have tetrahedra with Blöchl's correction."}, "notes": ["The constants are the independent ones, in Voigt's notation, with x along a and y in the plane of a and b.", "The first three moduli are a polycrystal's, as Hill's means of Reuss's and Voigt's bounds, and they give the sound speeds and the Debye temperature. The hydrostatic bulk modulus is a single crystal's, in the limit of zero pressure. The minimum conductivity is Cahill's estimate of what vibrations alone would carry in the same solid fully disordered, at high temperature, and isn't the crystal's.", "An elastically stable crystal can still have unstable vibrations.", "The values leave out spin–orbit coupling."], "caution": "Some of these results are doubtful; see the notes after them.", "structure": {"cell": {"a": 3.003, "c": 12.32}, "sites": [["Au", "2c", "1/3", "2/3", 0.25], ["Ga", "2a", 0, 0, 0], ["O", "4f", "1/3", "2/3", 0.0802]], "relaxed_in": "r²SCAN", "starting_structure": "a calculated one from the Materials Project"}, "values": {"bulk_modulus_GPa": 179, "shear_modulus_GPa": 60.2, "young_modulus_GPa": 162, "poisson_ratio": 0.35, "elastically_stable": true, "elastic_constants_GPa": {"C11": 267, "C12": 106, "C13": 111, "C33": 467, "C44": 28.0}, "density_g_per_cm3": 10.3, "hydrostatic_bulk_modulus_GPa": 173, "bulk_modulus_bounds_GPa": [173, 184], "shear_modulus_bounds_GPa": [48.3, 72.2], "universal_anisotropy_index": 2.5, "bulk_over_shear_modulus": 2.97, "young_moduli_along_x_y_z_GPa": [214, 214, 401], "linear_compressibilities_along_x_y_z_per_TPa": [2.38, 2.38, 1.0], "longitudinal_sound_speed_km_per_s": 5.01, "transverse_sound_speed_km_per_s": 2.42, "mean_sound_speed_km_per_s": 2.72, "debye_temperature_K": 353, "minimum_lattice_thermal_conductivity_W_per_m_K": 1.0}, "ground_state": {"method": "r²SCAN", "program": "dft", "energy_above_hull_meV_per_atom": 3, "magnetic_order": "none"}, "notes_on_the_results": {"notes": ["The crystal is so anisotropic that its polycrystal's shear modulus, and what follows from that, is only a rough guide.", "The remaining notes are on the crystal's structure and ground state.", "In r²SCAN, a gap as narrow as this crystal's is often half the real one, or less."]}, "run_times": {"this_property": ["r²SCAN relaxation in a fixed cell for the elastic constants, 4 runs (8 atoms, 2,904 k-points): from 6 s (3 steps) to 18 s (4 steps) on 16 vCPUs, summing to 49 s."]}}